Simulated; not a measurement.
{"formula": "Y3HfPd12", "space_group": "P4/mmm", "property": "electric field gradients and quadrupole couplings", "method": {"name": "r²SCAN", "program": "our DFT code", "known_error": "In our tests on 74 crystals, 83 quadrupole couplings of various elements lay typically 10% from the measured ones, and within 25% four times in five, though small ones can be far off."}, "notes": ["The gradients are for atoms at rest. Vzz is the tensor's principal value of largest size. A coupling is the size of eQVzz/h, for the isotope's tabulated quadrupole moment Q (Stone, IAEA, INDC(NDS)-0833, 2021). A site's number counts its element's sites in the structure's order.", "Spin–orbit coupling is left out, which can move the gradients at and beside Hf. In our tests it moved some heavy elements' by next to nothing, and Bi's in Bi₂Se₃ by over half."], "caution": "Some of these results are doubtful; see the notes after them.", "values": {"sites": {"Y1": {"Vzz_1e21_V_per_m2": null}, "Y2": {"Vzz_1e21_V_per_m2": 0.27, "asymmetry": 0.0}, "Hf": {"Vzz_1e21_V_per_m2": -2.06, "asymmetry": 0.0, "Vzz_axis": "along c", "isotope": "177Hf", "quadrupole_coupling_size_MHz": 168, "highest_NQR_line_MHz": 36.0}, "Pd1": {"Vzz_1e21_V_per_m2": -11.1, "asymmetry": 0.0, "isotope": "105Pd", "quadrupole_coupling_size_MHz": 178, "highest_NQR_line_MHz": 53.3}, "Pd2": {"Vzz_1e21_V_per_m2": -8.39, "asymmetry": 0.0, "isotope": "105Pd", "quadrupole_coupling_size_MHz": 134, "highest_NQR_line_MHz": 40.2}, "Pd3": {"Vzz_1e21_V_per_m2": -10.8, "asymmetry": 0.0, "isotope": "105Pd", "quadrupole_coupling_size_MHz": 172, "highest_NQR_line_MHz": 51.7}, "Pd4": {"Vzz_1e21_V_per_m2": -10.4, "asymmetry": 0.07, "isotope": "105Pd", "quadrupole_coupling_size_MHz": 166, "highest_NQR_line_MHz": 49.7}, "Pd5": {"Vzz_1e21_V_per_m2": -10.0, "asymmetry": 0.17, "isotope": "105Pd", "quadrupole_coupling_size_MHz": 160, "highest_NQR_line_MHz": 47.7}}}, "structure": {"cell": {"a": 4.063, "c": 16.28}, "sites": [["Y", "1a", 0, 0, 0], ["Y", "2g", 0, 0, 0.2523], ["Hf", "1b", 0, 0, 0.5], ["Pd", "1c", 0.5, 0.5, 0], ["Pd", "1d", 0.5, 0.5, 0.5], ["Pd", "2h", 0.5, 0.5, 0.2548], ["Pd", "4i", 0, 0.5, 0.1271], ["Pd", "4i", 0, 0.5, 0.3827]], "relaxed_in": "r²SCAN", "starting_structure": "a calculated one from the Alexandria database"}, "ground_state": {"method": "r²SCAN", "program": "our DFT code", "energy_above_hull_meV_per_atom": 1, "magnetic_order": "none"}, "notes_on_the_results": {"notes": ["In 10²¹ V/m², Vzz comes out as +0.01 (asymmetry 0.00) at Y1. That isn't given as a value, since it changes much with the k-points.", "At Hf, a coarser mesh of k-points changes the gradient by 9%.", "The gradient at Pd1, Pd2, Pd3, Pd4 and Pd5 is what is left of large parts that cancel. In our repeats of gradients over 0.3 × 10²¹ V/m² that passed our other checks, our DFT code's and VASP's sizes differed by over a quarter at 3 of 36 sites of Pd and 12 of 55 of Pt.", "At Y2, Pd1, Pd2, Pd3, Pd4 and Pd5, a coarser mesh of k-points may change the gradient by up to a quarter, or by 0.04 × 10²¹ V/m² where it is small."]}, "run_times": {"this_property": ["Our DFT code, r²SCAN single point with electric field gradients (16 atoms, 676 k-points): 25 s on 16 vCPUs (Intel Xeon).", "Our DFT code, r²SCAN single point with electric field gradients (16 atoms, 324 k-points): 32 s on 4 vCPUs (AMD EPYC).", "Together these used 8.8 vCPU-minutes."]}}